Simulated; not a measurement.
{"formula": "BaSr3Sb2O", "space_group": "I4mm", "property": "band gap under pressure", "method": {"name": "r²SCAN+rVV10, from cells of slightly less and more volume with the shape and atoms relaxed, at 0 K", "program": "dft", "known_error": "In our tests of r²SCAN on nine mostly stiff crystals without moments, the gap's dE/d ln V was on average 1.0 eV from the measured one and its dE/dP 7 meV per GPa, though a soft crystal's error per GPa can be many times that."}, "notes": ["The slopes leave out spin–orbit coupling, which can change them.", "The remaining notes are on the crystal's structure and ground state.", "Without spin–orbit coupling, a narrow gap in r²SCAN+rVV10 of a compound of Sb, Te, Hg or Tl can be too wide as well as too narrow.", "With spin–orbit coupling a gap in r²SCAN+rVV10 is usually too narrow, so it needn't be nearer the real one than the gap without."], "values": {"gap_slope_with_pressure_meV_per_GPa": -49.6, "gap_slope_with_log_volume_eV": 2.06, "least_direct_gap_slope_with_log_volume_eV": 2.06, "hydrostatic_bulk_modulus_GPa": 41.5}, "structure": {"cell": {"a": 5, "c": 17.686}, "sites": [["Ba", "2a", 0, 0, 0], ["Sr", "2a", 0, 0, 0.3366], ["Sr", "4b", 0, 0.5, 0.1767], ["Sb", "2a", 0, 0, 0.5397], ["Sb", "2a", 0, 0, 0.8085], ["O", "2a", 0, 0, 0.1905]], "relaxed_in": "r²SCAN+rVV10", "starting_structure": "a calculated one, made by putting other elements into a structure from the Materials Project or the Crystallography Open Database and relaxing it with the learned potential PET-OMat"}, "ground_state": {"method": "r²SCAN+rVV10", "program": "dft", "energy_above_hull_meV_per_atom": 0, "band_gap_eV": 1.09, "band_gap_with_spin_orbit_eV": 0.9, "magnetic_order": "none"}, "notes_on_the_results": {"notes": ["With 2% less and more volume (steps of 0.02 in ln V), and the shape and atoms relaxed, the pressure changes by +0.87 and −0.79 GPa, which is a bulk modulus of 41.5 GPa. Each 1% of volume changes a by 0.27% and c by 0.46%.", "The r²SCAN+rVV10 gap changes by −42 meV when squeezed and by +40 meV when stretched, so dE/d ln V is 2.06 eV and dE/dP is −49.6 meV per GPa.", "The gap stays direct, so the least direct gap has nearly the same slope."]}, "run_times": {"this_property": ["r²SCAN+rVV10 relaxation in a fixed cell, 5 runs (7 atoms, 243 k-points): from 8 s (1 step) to 16 s (5 steps) on 16 vCPUs (AMD EPYC), summing to 57 s.", "r²SCAN+rVV10 single point with band energies, 3 runs (7 atoms, 75 k-points): from 12 s to 17 s (both of those: bands at 30 k-points) on 4 vCPUs (AMD EPYC), summing to 43 s.", "Together these used 18 vCPU-minutes."]}}